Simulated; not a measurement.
{"formula": "CaTiO3", "space_group": "Pnma", "property": "Seebeck coefficient against doping and temperature", "of": {"carriers": "electrons"}, "method": {"name": "Boltzmann equation at a constant relaxation time, on r²SCAN's bands with spin–orbit coupling", "program": "The DFT code and BoltzTraP2 26.3.1", "known_error": "In our only tests with gaps over 1 eV in r²SCAN, on three oxides and TiCoSb, whose gaps reach 2.2 eV, it fell short of all 14 measured coefficients, typically by a third."}, "notes": ["BoltzTraP2 interpolated the bands from 246 k-points that symmetry leaves distinct, and misses further points near the edges by about 2 meV.", "Each mass is that of one parabolic band with as many electrons and the same conductivity or Seebeck coefficient.", "The values without an axis are for grains of all orientations side by side.", "While one sign of carrier conducts, the coefficient depends on how the relaxation time changes with energy, and not on its length. The second set of values has scattering in proportion to the density of states, which in doped crystals missed measurements by more, nearly always falling short, and sometimes had the wrong sign.", "Doping only moves the Fermi level in the static crystal's bands, which is crude at 10²¹ per cm³. Phonon drag and polarons are left out, and whether the crystal can be so doped or so heated isn't calculated.", "The remaining notes are on the crystal's structure and ground state.", "The gap in r²SCAN is typically 20 to 30% too narrow, by our tests."], "caution": "Some of these results are doubtful; see the notes after them.", "values": {"net_doping_per_cm3": [1e+18, 1e+19, 1e+20, 1e+21], "seebeck_coefficient_microvolt_per_K": {"300 K": [-624, -428, -248, -101], "600 K": [-737, -539, -343, -158], "900 K": [-784, -586, -388, -195]}, "seebeck_coefficient_with_scattering_by_density_of_states_microvolt_per_K": {"300 K": [-493, -300, -138, -74], "600 K": [-648, -450, -263, -124], "900 K": [-725, -527, -333, -161]}, "seebeck_coefficient_by_axis_microvolt_per_K": {"a": {"300 K": [-628, -432, -254, -107], "600 K": [-744, -546, -350, -163], "900 K": [-790, -591, -394, -199]}, "b": {"300 K": [-617, -421, -239, -93], "600 K": [-727, -529, -333, -151], "900 K": [-776, -578, -380, -189]}, "c": {"300 K": [-628, -432, -252, -105], "600 K": [-742, -544, -348, -162], "900 K": [-788, -590, -392, -198]}}, "conductivity_over_relaxation_time_1e18_per_ohm_m_s": {"300 K": [0.03, 0.3, 3.0, 29], "600 K": [0.029, 0.29, 2.9, 28], "900 K": [0.028, 0.28, 2.8, 27]}, "conductivity_over_relaxation_time_by_axis_1e18_per_ohm_m_s": {"a": {"300 K": [0.028, 0.28, 2.8, 29], "600 K": [0.028, 0.28, 2.8, 29], "900 K": [0.028, 0.28, 2.8, 28]}, "b": {"300 K": [0.037, 0.37, 3.6, 32], "600 K": [0.033, 0.33, 3.3, 30], "900 K": [0.03, 0.3, 3.0, 29]}, "c": {"300 K": [0.026, 0.26, 2.6, 26], "600 K": [0.026, 0.26, 2.6, 26], "900 K": [0.025, 0.25, 2.5, 25]}}, "fermi_level_above_the_conduction_band_bottom_eV": {"300 K": [-0.1, -0.04, 0.03, 0.13], "600 K": [-0.28, -0.17, -0.04, 0.11], "900 K": [-0.49, -0.31, -0.13, 0.08]}, "conductivity_mass_in_electron_masses": {"300 K": [0.94, 0.94, 0.94, 0.96], "600 K": [0.97, 0.97, 0.97, 1.0], "900 K": [1.0, 1.0, 1.0, 1.0]}, "seebeck_mass_in_electron_masses": {"300 K": [2.7, 2.8, 3.1, 3.7], "600 K": [3.3, 3.3, 3.3, 3.3], "900 K": [3.2, 3.2, 3.2, 3.1]}, "highest_power_factor_over_relaxation_time_1e10_W_per_m_K2_s": {"300 K": 32, "600 K": 71, "900 K": 100}, "doping_at_that_power_factor_per_cm3": {"300 K": 7e+20, "600 K": 1e+21, "900 K": 1e+21}, "seebeck_coefficient_at_that_power_factor_microvolt_per_K": {"300 K": -125, "600 K": -158, "900 K": -195}, "gap_of_these_bands_eV": 2.81}, "structure": {"cell": {"a": 5.451, "b": 7.624, "c": 5.362}, "sites": [["Ca", "4c", 0.0419, 0.25, 0.4912], ["Ti", "4a", 0, 0, 0], ["O", "4c", 0.481, 0.25, 0.5768], ["O", "8d", 0.21, 0.5403, 0.7094]], "relaxed_in": "r²SCAN", "starting_structure": "a measured one from the Crystallography Open Database"}, "ground_state": {"method": "r²SCAN", "program": "dft", "energy_above_hull_meV_per_atom": 0, "magnetic_order": "none"}, "notes_on_the_results": {"notes": ["The bands have a gap of 2.81 eV, against a gap of 2.83 eV without spin–orbit coupling.", "Within 0.3 eV of their bottom, the conduction bands have minima at Γ (one valley), at Γ (one valley, 0.02 eV higher), at Γ (one valley, 0.09 eV higher), at the zone-boundary point k = (0.5, 0, 0.5) (one valley, 0.11 eV higher) and further off at other points. Here k is in the reciprocal axes of the conventional cell. Valleys with a barrier of under 15 meV between them count as one.", "The highest power factor is sought among the dopings of 10¹⁷ to 10²¹ per cm³ that give the coefficient the carriers' own sign, and leave the Fermi level within 0.5 eV of the gap. At 600 and 900 K it is still rising at one of those limits."]}, "run_times": {"this_property": ["r²SCAN+SOC single point with band energies, 3 runs (20 atoms, 36 k-points): from 2.1 min (bands at 56 k-points) to 6.2 min (bands at 173 k-points) on 16 vCPUs (AMD EPYC), summing to 10 min.", "BoltzTraP2, band interpolation and Boltzmann transport (20 atoms, 20 bands, 246 irreducible k-points): 7 s on 4 vCPUs (Intel Xeon).", "BoltzTraP2, band interpolation and search for valleys (20 atoms, 20 bands, 246 irreducible k-points): 4 s on 4 vCPUs (Intel Xeon).", "Together these used 2.8 vCPU-hours."]}}